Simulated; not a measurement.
{"formula": "VMo3Ga2C2", "space_group": "P3m1", "property": "Bader charges", "method": {"name": "r²SCAN, with Bader's analysis of the density", "program": "our DFT code", "known_error": "In our tests on over 100 crystals, our DFT code's and VASP's mean charges of an element differed by 0.01 e in the median, and by about 0.3 e at most, in perchlorates, where our DFT code's match a calculation with all the electrons."}, "notes": ["Sites are numbered by element in the order of the structure's list, and are given only where an element's atoms differ by 0.05 e or more.", "A Bader charge is not an oxidation state: in a salt it's usually smaller, and in an alloy it also counts how the atoms share the space.", "Our own script averages the atoms' charges, and gives any maximum of the density on a bond between two like atoms of a non-metal or metalloid to those atoms.", "Electrons between the atoms, as in an electride, count as an atom's unless the density has a maximum there."], "caution": "The crystal's structure or ground state is in some doubt; see the notes after the results.", "structure": {"cell": {"a": 3.02, "c": 13.03}, "sites": [["V", "1a", 0, 0, 0], ["Mo", "1a", 0, 0, 0.3196], ["Mo", "1b", "1/3", "2/3", 0.5025], ["Mo", "1b", "1/3", "2/3", 0.8284], ["Ga", "1a", 0, 0, 0.665], ["Ga", "1b", "1/3", "2/3", 0.1574], ["C", "1c", "2/3", "1/3", 0.411], ["C", "1c", "2/3", "1/3", 0.9207]], "relaxed_in": "r²SCAN", "starting_structure": "a calculated one from the Open Quantum Materials Database"}, "values": {"mean_charges_e": {"V": 1.24, "Mo": 0.83, "Ga": -0.32, "C": -1.54}, "charges_of_unlike_sites_e": {"Ga1": -0.24, "Ga2": -0.41, "C1": -1.45, "C2": -1.63}, "mean_basin_volumes_Å3": {"V": 9.5, "Mo": 13.7, "Ga": 16.6, "C": 9.5}}, "ground_state": {"method": "r²SCAN", "program": "our DFT code", "energy_above_hull_meV_per_atom": 42, "magnetic_order": "ferromagnetic", "kind_of_order_is_decided_in_this_method": false}, "notes_on_the_results": {"notes": ["The remaining notes are on the crystal's structure and ground state.", "The magnetic order is undecided, since the lowest states are too close to rank with confidence. DFT often gives a metal weak moments that the real one lacks, so this one's may not be real."]}, "run_times": {"this_property": ["Our DFT code, r²SCAN single point with Bader charges (8 atoms, 1,024 k-points, spin-polarised): 34 s on 16 vCPUs (AMD EPYC)."]}}